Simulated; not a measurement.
{"formula": "Al4B6O15", "space_group": "R3", "property": "surface energy and band edges", "of": {"face": "(1 1 -2 0)", "terminations": ["B, with O at 0.08 Å beneath it as cut", "O, with B at 0.34 Å beneath it as cut"]}, "method": {"name": "r²SCAN on a slab, with HSE06 for the band edges that are marked so", "program": "dft", "known_error": "In our tests on ten faces, ionisation energies were on average 0.4 eV off in HSE06 and 0.8 in r²SCAN, and up to 1.1 and 1.7 too low (MgO), and seven faces' affinities 0.3 and 0.4 eV off on average, and up to 0.9 and 1.2; the surface energy is untested."}, "notes": ["The cut parts groups that share a corner in the crystal, and leaves the bridging O on only one of them. Such a face may bond again in a way that wasn't found, and lie much lower.", "The band edges are the crystal's own, and leave out the face's states in the gap, which either side may hold.", "The cut breaks 4.7 Al–O (1.84 to 1.91 Å) and 4.7 B–O (1.37 to 1.39 Å) bonds per nm², for the two new faces together.", "The slab's two sides differ, so its energy and stress are their means, and any pair of numbers is in the order of the terminations.", "The slab is bare and stoichiometric. A learned potential (PET-OMat) chose its cut and starting positions, from which r²SCAN relaxed it, with its middle held. A reconstruction may have been missed.", "The remaining notes are on the crystal's structure and ground state.", "The gap in r²SCAN is typically 20 to 30% too narrow, by our tests."], "caution": "Some of these results are doubtful; see the notes after them.", "structure": {"cell": {"a": 11.44, "c": 6.48}, "sites": [["Al", "3a", 0, 0, 0], ["Al", "9b", 0.0243, 0.7675, 0.0578], ["B", "9b", 0.185, 0.0422, 0.3136], ["B", "9b", 0.1968, 0.1356, 0.6579], ["O", "9b", 0.0578, 0.155, 0.1805], ["O", "9b", 0.0702, 0.6844, 0.2594], ["O", "9b", 0.1549, 0.1176, 0.8594], ["O", "9b", 0.1622, 0.0274, 0.5254], ["O", "9b", 0.1748, 0.7979, 0.8999]], "relaxed_in": "r²SCAN", "starting_structure": "a calculated one from the Materials Project", "slab": {"atoms": 75, "thickness_A": 17.2, "surface_cell": {"a": 6.48, "b": 6.95, "gamma": 71.9}}}, "values": {"mean_surface_energy_J_per_m2": 1.47, "ionisation_energy_eV": [8.92, 8.05], "electron_affinity_eV": [2.33, 1.46], "ionisation_energy_hse06_eV": [9.8, 8.89], "electron_affinity_hse06_eV": [2.04, 1.13], "filled_surface_states_above_valence_top_eV": 1.58, "empty_surface_states_below_conduction_bottom_eV": 0.78, "mean_tensile_surface_stress_averaged_over_directions_N_per_m": -0.6, "outer_atoms_move_out_from_slab_middle_A": [{"B": -0.43}, {"O": 0.18}]}, "ground_state": {"method": "r²SCAN", "program": "dft", "energy_above_hull_meV_per_atom": 0, "magnetic_order": "none"}, "notes_on_the_results": {"notes": ["The face's states suggest that broken B–O bonds are left dangling, and a face that rebonds can have a far lower energy and other band edges.", "The gap is wider than any in our tests, so the band edges may be off by more than in those.", "Another cut of this face gives 1.46 J/m², as the mean of its two sides."]}, "run_times": {"this_property": ["The learned potential PET-OMat, first guess at the structure, which DFT may not use (25 atoms): 11 s on 4 vCPUs (Intel Xeon).", "The learned potential PET-OMat, screening and relaxations of candidate slabs, 5 runs (at most 128 atoms): from 3.1 min (1 face) to 16 min (13 faces) on 16 vCPUs (AMD EPYC), summing to 32 min.", "r²SCAN single point, 19 runs: from 16 s (50 atoms, 12 k-points, cell with vacuum) to 6.8 min (200 atoms, 25 k-points, cell with vacuum) on 16 vCPUs (AMD EPYC), summing to 29 min.", "r²SCAN single point, 7 runs: from 19 s (25 atoms, 44 k-points) to 27 s (50 atoms, 4 k-points, cell with vacuum) on 4 vCPUs (AMD EPYC), summing to 2.8 min.", "r²SCAN relaxation in a fixed cell, 6 runs (cell with vacuum): from 25 s (50 atoms, 9 k-points, 6 steps) to 2.4 min (150 atoms, 6 k-points, 14 steps) on 16 vCPUs (AMD EPYC), summing to 5.1 min.", "r²SCAN single point with band energies, 3 runs (cell with vacuum): from 43 s (75 atoms, 12 k-points, bands at 20 k-points) to 2.5 min (150 atoms, 8 k-points, bands at 17 k-points) on 16 vCPUs (AMD EPYC), summing to 4.0 min.", "r²SCAN single point with band energies, 2 runs (25 atoms, bands at 1 k-point): 9 s (3×3×3 k-mesh) and 9 s (28 k-points) on 4 vCPUs (AMD EPYC).", "HSE06 single point, 4 runs: from 12 s (25 atoms, 3×3×3 k-mesh) to 98 s (100 atoms, 4 k-points, cell with vacuum) on 16 vCPUs (AMD EPYC), summing to 2.9 min.", "Together these used 20 vCPU-hours.", "These runs were for 6 cuts of its faces together."]}}